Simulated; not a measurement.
{"formula": "C14H12F2N4O4", "space_group": "Cc", "property": "orbital make-up of the electronic states", "method": {"name": "r²SCAN+rVV10, with Löwdin's projections of the states", "program": "our DFT code", "known_error": "In our tests on 61 crystals, our DFT code and VASP agreed within 0.05 eV on a centre and 1 point on a share nine times in ten, but another choice of orbitals often changes a share by 10 to 60% of itself, and typically moves a centre by 0.1 eV, or by 0.3 for an early metal's d and 0.7 for a metal's p."}, "notes": ["Our DFT code projects the states on free atoms' orbitals, made orthogonal by Löwdin's method, and our own script averages over energy, so counts and shares are approximate.", "A shell's centre is the mean energy of the middle 80% of its filled states, over all its element's atoms, and its marks are the means around their 10% and 90% points. Its count includes its share of the bonds, so a formally empty shell has one too.", "What a shell has below the lowest energy that is counted, as in the 2s bands of N, O and F, is left out, so its count can be short.", "Energies are from the valence-band top, and states are counted down to −12 eV. A shell may have gaps between its marks, so its centre is a mean and needn't be a level. Weight in a distant band can pull a mark far out, and the centre too.", "The shares of the highest filled and the lowest empty state are means over any states that are degenerate with them. Those within 0.3 eV can differ, since a flatter band nearby can outweigh that state.", "The rest of the states lies in shells that aren't named, such as most elements' outer s, or in no orbital, as between the atoms.", "The remaining notes are on the crystal's structure and ground state.", "In a crystal of molecules, the gap in r²SCAN+rVV10 was typically 35 to 45% narrower than by G₀W₀ in our tests."], "values": {"filled_shells": {"C 2p": {"electrons_per_atom": 2.5, "centre_eV": -5.14, "lower_mark_eV": -9.3, "upper_mark_eV": -0.9}, "H 1s": {"electrons_per_atom": 0.6, "centre_eV": -5.46, "lower_mark_eV": -9.4, "upper_mark_eV": -2.7}, "O 2p": {"electrons_per_atom": 4.3, "centre_eV": -3.6, "lower_mark_eV": -7.2, "upper_mark_eV": -0.7}, "N 2p": {"electrons_per_atom": 3.6, "centre_eV": -4.46, "lower_mark_eV": -9.9, "upper_mark_eV": -0.8}, "F 2p": {"electrons_per_atom": 5.3, "centre_eV": -5.61, "lower_mark_eV": -9.0, "upper_mark_eV": -2.9}}, "shares_within_0.3_eV_of_the_valence_band_top_percent": {"C 2p": 61, "O 2p": 16, "N 2p": 16, "F 2p": 4, "H 1s": 1, "the rest": 1}, "shares_within_0.3_eV_of_the_conduction_band_bottom_percent": {"C 2p": 67, "O 2p": 22, "N 2p": 5, "F 2p": 1, "H 1s": 1, "the rest": 5}, "shares_of_the_highest_filled_state_percent": {"C 2p": 48, "N 2p": 28, "O 2p": 22, "H 1s": 1, "the rest": 1}, "shares_of_the_lowest_empty_state_percent": {"C 2p": 65, "O 2p": 23, "N 2p": 7, "F 2p": 1, "the rest": 5}}, "structure": {"cell": {"a": 7.716, "b": 30.606, "c": 6.342, "beta": 110.91}, "sites": [["C", "4a", 0, -0.0001, 0], ["C", "4a", 0.0099, 0.4223, 0.2569], ["C", "4a", 0.0224, 0.3253, 0.2881], ["C", "4a", 0.1903, 0.3537, 0.3531], ["C", "4a", 0.1885, 0.493, 0.3551], ["C", "4a", 0.1914, 0.0639, 0.0866], ["C", "4a", 0.2187, 0.2318, 0.6711], ["C", "4a", 0.2452, 0.2019, 0.8453], ["C", "4a", 0.3043, 0.4385, 0.9083], ["C", "4a", 0.3412, 0.234, 0.5554], ["C", "4a", 0.3955, 0.174, 0.8987], ["C", "4a", 0.4147, 0.3657, 0.9535], ["C", "4a", 0.4903, 0.2056, 0.6177], ["C", "4a", 0.4845, 0.4547, 0.9912], ["H", "4a", 0.1075, 0.0655, 0.5463], ["H", "4a", 0.1011, 0.2538, 0.6256], ["H", "4a", 0.1199, 0.0782, 0.19], ["H", "4a", 0.1374, 0.0772, 0.9163], ["H", "4a", 0.1508, 0.1995, 0.9366], ["H", "4a", 0.2903, 0.4166, 0.4102], ["H", "4a", 0.325, 0.2577, 0.4231], ["H", "4a", 0.3399, 0.0693, 0.1633], ["H", "4a", 0.3509, 0.3336, 0.9231], ["H", "4a", 0.4102, 0.0162, 0.7092], ["H", "4a", 0.4982, 0.3692, 0.132], ["H", "4a", 0.5009, 0.3701, 0.851], ["O", "4a", 0.1708, 0.0169, 0.0796], ["O", "4a", 0.2629, 0.3961, 0.8886], ["O", "4a", 0.3457, 0.3379, 0.4109], ["O", "4a", 0.3571, 0.0936, 0.6607], ["N", "4a", 0.0313, 0.4671, 0.2781], ["N", "4a", 0.1546, 0.4644, 0.8394], ["N", "4a", 0.1705, 0.3983, 0.3515], ["N", "4a", 0.3544, 0.4734, 0.4336], ["F", "4a", 0.1086, 0.2927, 0.0051], ["F", "4a", 0.4233, 0.1452, 0.067]], "relaxed_in": "r²SCAN+rVV10", "starting_structure": "a measured one from the Crystallography Open Database"}, "ground_state": {"method": "r²SCAN+rVV10", "program": "our DFT code", "energy_above_hull_meV_per_atom": 269, "magnetic_order": "none"}, "notes_on_the_results": {"notes": ["The remaining notes are on the crystal's structure and ground state.", "Its volume ends 7% smaller than in the measured structure from which it began. The calculation leaves out thermal and zero-point expansion."]}, "run_times": {"this_property": ["Our DFT code, r²SCAN+rVV10 single point with density of states (72 atoms, 80 k-points, 640-point k-mesh for the density of states): 19 min on 16 vCPUs (Intel Xeon)."]}}